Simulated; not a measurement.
{"formula": "Zr2CoP", "space_group": "P2_1/m", "property": "altermagnetism and spin splitting", "method": {"name": "r²SCAN", "program": "dft", "known_error": "Its classing of a given order agreed with a second analysis for all 137 antiferromagnets in our tests, so it is as sure as the calculated order and structure."}, "notes": ["The remaining notes are on the crystal's structure and ground state.", "r²SCAN puts the magnetic metals Cr, Fe and Co too low in energy beside many of their compounds, so one that has been made can seem unstable, most of all where that element is among its competing phases."], "caution": "The crystal's structure or ground state is in some doubt; see the notes after the results.", "values": {"is_altermagnet": false, "largest_spin_moment_within_a_sphere_μB": 0.82}, "structure": {"cell": {"a": 5.245, "b": 3.633, "c": 7.455, "beta": 109.99}, "sites": [["Zr", "2e", 0.2051, 0.25, 0.4199], ["Zr", "2e", 0.7247, 0.25, 0.936], ["Co", "2e", 0.1414, 0.25, 0.7888], ["P", "2e", 0.6408, 0.25, 0.2887]], "relaxed_in": "r²SCAN", "starting_structure": "a calculated one from the Materials Project"}, "ground_state": {"method": "r²SCAN", "program": "dft", "energy_above_hull_meV_per_atom": 12, "magnetic_order": "antiferromagnetic"}, "notes_on_the_results": {"notes": ["In the calculated order, spins are opposed in all of the Co–Co pairs at 3.63 Å and in half at 4.31 Å. The real crystal's pattern can be another.", "It isn't an altermagnet, since a translation takes one spin's atoms to the other's, which makes the two spins' bands the same at every k-point. None of the orders that were searched is one.", "The remaining notes are on the crystal's structure and ground state.", "DFT often gives a metal weak moments that the real one lacks, so this one's may not be real."]}}